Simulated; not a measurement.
{"formula": "Zr3CuGa3", "space_group": "C2/m", "property": "magnetic ground state among collinear orders", "method": {"name": "r²SCAN", "program": "dft", "known_error": "On metals with no moment on V to Ni or in an f shell in our tests, it told rightly whether a magnet has a net moment or is an antiferromagnet in 4 of 7, gave moments to 7 of 18 that have no magnetic order, and made weak magnets' moments several times too large. Its competing phases and elements may have used any of our builds. Put on one zero, their energies agreed within 0.13 meV per atom in nine of ten, but about one magnetic run in fifty ended in another state."}, "notes": ["The moments are spins alone, and a site's is that within a sphere whose radius is about 0.4 of its atom's shortest bond.", "A label such as Zr1 counts that element's sites, in the structure's order."], "caution": "Some of these results are doubtful; see the notes after them.", "structure": {"cell": {"a": 10.107, "b": 4.01, "c": 13.218, "beta": 109.65}, "sites": [["Zr", "4i", 0.0258, 0, 0.3772], ["Zr", "4i", 0.1055, 0, 0.9215], ["Zr", "4i", 0.2407, 0, 0.2248], ["Cu", "4i", 0.2613, 0, 0.6068], ["Ga", "4i", 0.3659, 0, 0.4548], ["Ga", "4i", 0.3838, 0, 0.9255], ["Ga", "4i", 0.4731, 0, 0.7683]], "relaxed_in": "r²SCAN", "starting_structure": "a calculated one from the Alexandria database"}, "values": {"magnetic_order": "ferromagnetic", "kind_of_order_is_decided_in_this_method": false, "net_moment_μB_per_formula_unit": 0.48, "magnetisation_T": 0.044, "site_moments_μB": {"Zr1": 0.12, "Zr2": -0.03, "Zr3": 0.15}, "spin_polarisation_at_fermi_level_percent": -8, "list_of_orders": [{"order": "parallel spins", "energy_meV_per_magnetic_atom": -2.5}, {"order": "no moments", "energy_meV_per_magnetic_atom": 0}]}, "ground_state": {"method": "r²SCAN", "program": "dft", "energy_above_hull_meV_per_atom": 13}, "notes_on_the_results": {"notes": ["By their coarse meshes of k-points, the list's energies can be several meV off.", "The polarisation is averaged over about 0.1 eV, and is negative since it favours the minority spin.", "The magnetic order is undecided, since the lowest states are too close to rank with confidence. One of them has no moments, and the values are for another. DFT often gives a metal weak moments that the real one lacks, so this one's may not be real.", "This is the lowest state found from eight collinear starts. The list's distances and energies, per magnetic atom, are from rougher runs with fewer k-points, on the structure relaxed from parallel spins. With the two compared states relaxed and with the full k-points, the best other state lies 3.2 meV per magnetic atom higher. The atoms that count as magnetic here are 2/3 of the Zr."]}}